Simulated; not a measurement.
{"formula": "Ba3In2O6", "space_group": "I4/mmm", "property": "lattice thermal conductivity", "of": {"temperature_K": 300}, "method": {"name": "the phonons' Boltzmann equation with three-phonon, four-phonon and isotope scattering, and wave-like tunnelling between branches, on forces from r²SCAN", "program": "The DFT code, phono3py 4.13 and FourPhonon 1.3, with our own scripts for the force constants", "known_error": "In our test of r²SCAN near 300 K on 7 crystals with such strongly damped phonons, it was typically a factor of 1.4 from the measured value, and mostly too low."}, "notes": ["The conductivity is a mean over directions, for the perfect lattice as it is at 0 K, whether or not that survives to this temperature.", "The force constants were fitted to the forces in 80 randomly displaced supercells, with Born charges found by perturbation theory with r²SCAN.", "The strongest bonds set the cubic forces' share, which says little of a loosely held atom.", "The carriers' medians are weighted by the heat that each mode carries, and that of the free path needn't be the product of the other two. These medians follow whichever modes still carry the heat, so more scattering can raise them.", "Branches are counted from the lowest at each wavevector.", "The phonons' mesh has 726 wavevectors, and a listed mode's share of the heat is that of all its equivalent wavevectors together. The modes nearest Γ also stand for the longer waves that the mesh misses, so their shares, and those of the lowest frequencies, depend on the mesh. The four-phonon rates are sampled at random, so the lifetime and share of a mode that is scattered mostly that way can be far off.", "Tunnelling between branches is in the conductivity, and is left out of the shares of the heat and of the medians. Tunnelling isn't calculated again for any figure in grains, with one isotope or without four-phonon scattering.", "The grains' walls are taken to scatter every phonon.", "Wavevectors q are in the reciprocal axes of the conventional cell.", "The remaining notes are on the crystal's structure and ground state.", "The gap of an oxide of Zn, Cd, In or tetravalent Sn in r²SCAN is often half the real one."], "caution": "Some of these results are doubtful; see the notes after them.", "structure": {"cell": {"a": 4.203, "c": 21.652}, "sites": [["Ba", "2a", 0, 0, 0], ["Ba", "4e", 0, 0, 0.1831], ["In", "4e", 0, 0, 0.3977], ["O", "4e", 0, 0, 0.3016], ["O", "8g", 0, 0.5, 0.084]], "relaxed_in": "r²SCAN", "starting_structure": "a measured one from the Crystallography Open Database"}, "values": {"conductivity_W_per_m_K": 2.4, "conductivity_by_axis_W_per_m_K": {"a": 2.7, "b": 2.7, "c": 1.9}, "isotopically_pure_conductivity_W_per_m_K": 2.4, "conductivity_in_100_nm_grains_W_per_m_K": 2.0, "lattice_thermal_diffusivity_mm2_per_s": 1.2, "isochoric_heat_capacity_MJ_per_m3_K": 2.08, "heat_carriers": {"median_free_path_nm": 12, "median_speed_km_per_s": 2.4, "median_lifetime_ps": 5.2, "percent_of_heat_capacity_that_carries_half_the_heat": 1.3}, "frequency_below_which_heat_is_carried_cm-1": {"50%": 53, "90%": 356}, "percent_of_heat_by_frequency_cm-1": {"0 to 50": 46, "50 to 100": 22, "100 to 150": 8, "150 to 200": 4, "200 to 250": 6, "250 to 300": 2, "300 to 350": 1, "350 to 400": 2, "400 to 450": 3, "450 to 500": 3, "over 500": 2}, "percent_of_heat_by_branch": {"1": 20, "2": 24, "3": 15, "4": 2, "5": 3, "6": 0, "7 to 33": 36}, "modes_that_carry_the_most_heat": [{"branch": 3, "at": "q = (1/11, 0, 1/3)", "equivalent_wavevectors": 8, "frequency_cm-1": 41, "speed_km_per_s": 4.5, "lifetime_ps": 11, "percent_of_heat": 4.1}, {"branch": 2, "at": "q = (1/11, 0, 1/3)", "equivalent_wavevectors": 8, "frequency_cm-1": 26, "speed_km_per_s": 2.9, "lifetime_ps": 25, "percent_of_heat": 3.8}, {"branch": 2, "at": "q = (1/11, 0, 0)", "equivalent_wavevectors": 4, "frequency_cm-1": 23, "speed_km_per_s": 3.0, "lifetime_ps": 34, "percent_of_heat": 3.8}, {"branch": 3, "at": "q = (1/11, 0, 0)", "equivalent_wavevectors": 4, "frequency_cm-1": 34, "speed_km_per_s": 4.4, "lifetime_ps": 13, "percent_of_heat": 3.1}, {"branch": 1, "at": "q = (1/11, 0, 0)", "equivalent_wavevectors": 4, "frequency_cm-1": 18, "speed_km_per_s": 2.5, "lifetime_ps": 38, "percent_of_heat": 3.0}, {"branch": 3, "at": "q = (0, 0, 1/3)", "equivalent_wavevectors": 2, "frequency_cm-1": 25, "speed_km_per_s": 4.9, "lifetime_ps": 30, "percent_of_heat": 2.7}, {"branch": 1, "at": "q = (1/11, 0, 1/3)", "equivalent_wavevectors": 8, "frequency_cm-1": 23, "speed_km_per_s": 2.5, "lifetime_ps": 20, "percent_of_heat": 2.3}, {"branch": 2, "at": "q = (1/11, 1/11, 1/3)", "equivalent_wavevectors": 8, "frequency_cm-1": 31, "speed_km_per_s": 2.6, "lifetime_ps": 18, "percent_of_heat": 2.0}], "heat_capacity_weighted_anharmonic_linewidth_percent_of_frequency": 5.3, "cubic_forces_at_classical_thermal_displacements_percent_of_harmonic": 18, "four_phonon_percent_of_heat_carrying_phonons_scattering": 18, "tunnelling_percent_of_conductivity": 15}, "ground_state": {"method": "r²SCAN", "program": "dft", "energy_above_hull_meV_per_atom": 0, "magnetic_order": "none"}, "notes_on_the_results": {"notes": ["The conductivity would be 24% higher without four-phonon scattering, and unchanged in the relaxation-time approximation.", "Our own correction for the longest sound waves, which phono3py's mesh samples poorly, gives 10% of the conductivity.", "At 300 K its phonons are strongly damped. Heat then also shifts their frequencies, which is left out, and can change the value by a third or more.", "A separate calculation of its harmonic spectrum, by frozen waves, found no imaginary mode at its own wavevectors."]}, "run_times": {"this_property": ["Drawing of randomly displaced supercells: 1 s on 4 vCPUs (AMD EPYC).", "r²SCAN single point, 54 runs: from 8 s (33 atoms, 16 k-points) to 40 s (55 atoms, 18 k-points) on 16 vCPUs, summing to 14 min.", "r²SCAN single point, 30 runs: from 15 s (33 atoms, 12 k-points) to 33 s (44 atoms, 8 k-points) on 4 vCPUs (AMD EPYC), summing to 11 min.", "r²SCAN DFPT permittivity and Born charges with their ground state (11 atoms, 100 k-points, 240-point k-mesh for the field's response in a reduced basis): 1.8 min on 16 vCPUs (AMD EPYC).", "phono3py and FourPhonon, phonon Boltzmann transport with three-phonon scattering and randomly sampled four-phonon processes, after a fit of force constants to given forces (11 atoms, 726 three-phonon q-points): 3.1 min on 16 vCPUs (Intel Xeon).", "Together these used 5.7 vCPU-hours."]}}